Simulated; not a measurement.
{"material": "amorphous Ba₀.₅Zn₀.₅O₀.₇₃N₀.₁₈ on GaN", "family": "amorphous insulators on GaN and silicon carbide", "design": {"channel": "GaN", "host": "Ba", "guest": "Zn", "share": 0.5, "nitrogen": 0.2}, "what": "band alignment of amorphous Ba₀.₅Zn₀.₅O₀.₇₃N₀.₁₈ on GaN(0001)", "method": "The line-up is the mean of 10 stacks in r²SCAN, and the insulator's edges are the median of 6 vibrating cells in dielectric-dependent PBE0. All were quenched with the learned potential PET-MAD. The channel's edges are HSE06's, with spin–orbit coupling. The code is our DFT code, but for the channel's lattice and spin–orbit shift and the permittivity, which are VASP's. The interfaces are abrupt, with no interlayer. A stack has a gap if r²SCAN gives it over 0.3 eV at its one k-point. The others are averaged in, and the barriers are unsound if they are the majority. The optical permittivity is from r²SCAN in VASP.", "check_against_measurements": {"summary": "Barriers for holes were compared with 18 photoemission values from three groups, mostly of simple oxides on GaN. A change of insulator within one group's values was 0.63 eV off, against 1.03 eV for predicting no change, but among the metal oxides alone it was hardly better than predicting no change. Barriers for electrons failed the same check (1.6 eV off, no better than no change), and oxynitrides, the interface's own dipole and the other properties are unchecked.", "properties": {"barrier for holes": {"bar": "missed, with an error in a change of 0.63 eV, where 0.5 was allowed and predicting no change gives 1.03", "least_change_taken_as_resolved": "0.65 eV"}}, "failed": {"barrier for electrons": "an error in a change of 1.63 eV, against a bar of 0.50 and 1.60 for predicting no change"}}, "known_limit": "Against 12 measured cases on GaN and SiC, ten of this method's conduction edges were within about 0.8 eV, as often high as low. MgO's was about 3 eV too low, and that of an oxide of Al and Ti 1.5 eV too high. So a change in the barrier for electrons between insulators was no better than predicting none.", "caveats": ["By our own rule, a cell is partly crystallised if its cations' strongest Bragg peak is over half a perfect crystal's. Glassy ones have 0.15 to 0.4 of it, and some lie between.", "The hybrid's gaps of these glasses can miss those of real films by about 2 eV either way. Silica's is 9.9 eV against a measured 8.9 (Afanas'ev and Stesmans, 2000), and MgO's barriers on GaN are 2.3 eV for holes and 0.1 for electrons, against a measured 1.2 and 2.8 (Supardan and colleagues, 2019)."], "against_photoemission": "This very pair wasn't compared. In the check's ZnO on GaN, the barrier for holes is 0.71 eV below one group's measured value. Nitrogen moves the valence edge, and this design may miss by another amount.", "percent_of_stacks_with_a_gap": 90.0, "channel_gap_ev": 3.154, "values": {"electron_barrier_ev": 0.304, "hole_barrier_ev": -0.307, "insulator_gap_ev": 3.151, "density_g_cm3": 5.147, "optical_permittivity": 3.991}, "standard_errors_of_sampling": {"electron_barrier_ev": 0.13, "hole_barrier_ev": 0.142, "insulator_gap_ev": 0.057, "density_g_cm3": 0.027, "optical_permittivity": 0.027}, "partly_crystallised_but_counted_with_the_rest": {"stacks": "0 of 10", "cells_of_the_glass": "0 of 6"}, "definitions": "The barrier for holes is the channel's valence edge less the insulator's, and that for electrons is the insulator's conduction edge less the channel's. By our own rule, the glass's valence edge passes over one filled level for every 20 anions, which in oxides usually puts it 0.2 to 0.7 eV under the highest, and with nitrogen can put it further. Its conduction edge passes over up to as many empty levels that are spread over fewer than ten atoms.", "run_times": ["r²SCAN and HSE06 on the channel's crystal in our DFT code (4 atoms): 11 s on 16 vCPUs (Intel Xeon).", "melt, quench and vibrations of the glass with PET-MAD, 6 runs (111 atoms): 1,650 to 3,143 s each on 4 vCPUs (AMD EPYC).", "r²SCAN relaxation of the glass in our DFT code, 6 runs (111 atoms): 178 to 2,429 s each on 16 vCPUs (AMD EPYC, Intel Xeon).", "levels of the glass in our DFT code, once with HSE06 and twice with dielectric-dependent PBE0, 6 runs (111 atoms): 497 to 896 s each on 16 vCPUs (AMD EPYC).", "melt and quench of the insulator on the channel with PET-MAD, 10 runs (291 atoms): 720 to 1,824 s each on 16 vCPUs (AMD EPYC, Intel Xeon).", "r²SCAN relaxation of the stack in our DFT code, 10 runs (381 atoms): 644 to 1,978 s each on 16 vCPUs (AMD EPYC, Intel Xeon)."]}